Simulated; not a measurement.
{"formula": "GaNbO4", "space_group": "C2/m", "property": "point defect", "of": {"defect": "Gd on Nb's site"}, "method": {"name": "HSE06 supercell at one k-point, with the atoms held where r²SCAN left them after a search in PBEsol, and corrected for its size, with the 4f electrons of Gd held in the core, as many as Gd³⁺ has", "program": "VASP 6.6.1, with our DFT code for the band gap and the permittivities, and pydefect 0.10.1 for the correction", "known_error": "This sort of defect wasn't checked systematically, but donors' levels deeper than 0.1 eV were 0.3 eV from measured ones on average, and anion vacancies' 0.5 eV; any level at which the 4f shell of Gd gains or loses an electron is missing, and so is any charge that needs one; it binds localised holes less deeply than our study in r²SCAN, by up to 2 eV in the widest gaps."}, "notes": ["Charges from +4 to −2 were calculated, in a supercell of 72 atoms whose images lie 9.5 Å apart. There, at one mean-value k-point, away from Γ, VASP relaxed 21 defect structures with PBEsol, and then, with r²SCAN, the best at each charge that the defect held. A relaxation stops, often at its first step in the second functional, once it is predicted to gain under 4 meV more in the first or 8 meV in the second, and that gain is counted. One that runs out of steps may have up to 50 meV left. The size correction (after Kumagai and Oba) uses a static permittivity of 11.7 to 18.9 by axis.", "The 4f electrons of Gd are held in the core, so any band edge, level or trapping that they would bring is left out.", "This Gd has no valence electron left to give once the defect's charge is −2, so at 0 the further holes are on the host's atoms, some of which may have formed a new bond. Only the nearest neighbours are listed, so longer bonds may be left out.", "In such a compound of Nb, HSE06's gap may be too wide as well as too narrow, and the levels' depths err with it.", "The remaining notes are on the crystal's structure and ground state.", "In a wide-gap oxide of Ti, V, Nb, Ta, Mo or W, the gap in r²SCAN is typically 0 to 15% below the measured edge of absorption, by our tests."], "caution": "Some of these results are doubtful; see the notes after them.", "values": {"host_band_gap_eV": 5.12, "stable_charges": null, "transition_levels": [{"charges": "+3/+1", "above_valence_band_eV": null, "below_conduction_band_eV": null}, {"charges": "+1/0", "above_valence_band_eV": null, "below_conduction_band_eV": null}, {"charges": "0/-1", "above_valence_band_eV": null, "below_conduction_band_eV": null}, {"charges": "-1/-2", "above_valence_band_eV": 2.17, "below_conduction_band_eV": 2.95}]}, "structure": {"cell": {"a": 12.491, "b": 3.795, "c": 6.622, "beta": 107.9}, "sites": [["Ga", "4i", 0.1976, 0, 0.316], ["Nb", "4i", 0.1035, 0, 0.7323], ["O", "4i", 0.0543, 0, 0.3649], ["O", "4i", 0.1379, 0, 0.0162], ["O", "4i", 0.259, 0, 0.6454], ["O", "4i", 0.3621, 0, 0.2979]], "relaxed_in": "r²SCAN", "starting_structure": "a measured one from the Crystallography Open Database"}, "ground_state": {"method": "r²SCAN", "program": "our DFT code", "energy_above_hull_meV_per_atom": 0, "magnetic_order": "none"}, "notes_on_the_results": {"notes": ["VASP then ran HSE06 on seven of the defect's structures and on the perfect cell, with the atoms held. Those are the states that were stable in r²SCAN or might become so, and the hybrid hasn't tested any other charge. The valence-band top is the perfect cell's highest level, moved by r²SCAN's step from its k-point to the true top, and the gap of 5.1 eV is HSE06's by our DFT code.", "The study in r²SCAN has these doubts. The closed shell at a charge of +2 came out unstable beside a stable open one, from whose structure it wasn't started. So a lower form or spin of it may have been missed, and its energy and levels aren't settled. The closed shell at a charge of 0 came out unstable beside a stable open one, from whose structure it wasn't started. So a lower form or spin of it may have been missed, and its energy and levels aren't settled. By this method a hole also traps itself in the perfect crystal, by 0.57 eV, so no more than the rest of its depth binds it to the defect. The hybrid ran only on its structures, so a level beside a charge of +2 and 0 isn't settled here either.", "As the Fermi level rises through the gap, the defect's charge seems to go from +3 to +1, then 0, then −1, then −2. (+3/+1) isn't settled, and came out 0.67 eV above the valence-band top and 4.45 eV below the conduction-band bottom. It takes more than one electron at once (negative U), and there the charge +2 lies 0.46 eV higher. (+1/0) isn't settled, and came out 1.52 eV above the valence-band top and 3.60 eV below the conduction-band bottom. (0/−1) isn't settled, and came out 1.85 eV above the valence-band top and 3.27 eV below the conduction-band bottom. (−1/−2) lies 2.17 eV above the valence-band top and 2.95 eV below the conduction-band bottom.", "Counting from the valence-band top, the study from r²SCAN's energies, in the same gap, has (+3/+1) at 0.54 eV; (+1/−1) unsettled at 1.49 eV; (−1/−2) at 2.62 eV. That study's energy at a charge of −1 isn't plain r²SCAN's, whose self-interaction tends to spread a carrier. The trapped hole's energy is taken from its orbital, as calculated in the same structure without that carrier. Not all of that study's levels are settled.", "At a charge of −2, it has 5 O at 2.00 to 2.43 Å, where Nb had 5 O at 1.80 to 2.19 Å. At a charge of −1, with one unpaired electron and 86% of the atoms' spin on one O, it has 6 O at 2.08 to 2.41 Å, where Nb had 6 O at 1.80 to 2.32 Å. At a charge of 0, it has 6 O at 2.08 to 2.46 Å, where Nb had 6 O at 1.80 to 2.32 Å, and one O atom has moved 1.0 Å away from the defect's site. At a charge of +1, with one unpaired electron and 93% of the atoms' spin on two O, it has 6 O at 2.18 to 2.61 Å, where Nb had 5 O at 1.80 to 2.19 Å, and lies 1.0 Å off the site, and one O atom has moved 1.9 Å off its site. At a charge of +3, with one unpaired electron and 88% of the atoms' spin on three O, it has 7 O at 2.17 to 2.62 Å, where Nb had 5 O at 1.80 to 2.19 Å (of which 1 O is now 2.70 Å away), and lies 1.4 Å off the site, and one O atom has moved 1.8 Å off its site.", "At a charge of +3, HSE06 leaves a force of 1.9 eV/Å, net of any in the perfect cell, on an atom, so that state might gain up to some tenths of an eV by relaxing. With self-interaction taken out, the study in r²SCAN traps a hole 2.62 eV from the valence-band top, at a charge of −1. Methods can differ by half an eV or more on such a carrier, even on one structure.", "The remaining notes are on the crystal's structure and ground state.", "The crystal's relaxation began in space group C2 with 12 atoms in the primitive cell, and ended within 0.03 Å of the higher symmetry of space group C2/m."]}, "run_times": {"this_property": ["Our DFT code, r²SCAN single point (12 atoms, 72 k-points): 6 s on 4 vCPUs (AMD EPYC).", "Our DFT code, HSE06 single point with band energies (12 atoms, 36 k-points, bands at 6 k-points): 44 s on 16 vCPUs (AMD EPYC).", "Our DFT code, r²SCAN single point with band energies (12 atoms, 135 k-points, bands at 4 k-points): 9 s on 4 vCPUs (AMD EPYC).", "Our DFT code, r²SCAN DFPT Γ-point phonons, permittivity and Born charges with their ground state (12 atoms, 72 k-points, further k-points of its own for the field's response): 23 s on 16 vCPUs (AMD EPYC).", "pydefect, finite-size charge corrections, 36 runs: 2 to 5 s each on 4 vCPUs (AMD EPYC), summing to 98 s.", "Its runs, timed or not, include those on the perfect crystal, and the semilocal search for the defect's structures."]}}